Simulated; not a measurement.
{"formula": "La2Ni4InSn3", "space_group": "P-4m2", "property": "Bader charges", "method": {"name": "r²SCAN, with Bader's analysis of the density", "program": "our DFT code", "known_error": "In our tests on over 100 crystals, our DFT code's and VASP's mean charges of an element differed by 0.01 e in the median, and by about 0.3 e at most, in perchlorates, where our DFT code's match a calculation with all the electrons."}, "notes": ["Sites are numbered by element in the order of the structure's list, and are given only where an element's atoms differ by 0.05 e or more.", "A Bader charge is not an oxidation state: in a salt it's usually smaller, and in an alloy it also counts how the atoms share the space.", "Our own script averages the atoms' charges, and gives any maximum of the density on a bond between two like atoms of a non-metal or metalloid to those atoms.", "Electrons between the atoms, as in an electride, count as an atom's unless the density has a maximum there.", "The values leave out spin–orbit coupling."], "structure": {"cell": {"a": 4.46, "c": 10.227}, "sites": [["La", "2g", 0, 0.5, 0.2394], ["Ni", "1a", 0, 0, 0], ["Ni", "1b", 0.5, 0.5, 0], ["Ni", "2g", 0, 0.5, 0.6311], ["In", "1c", 0.5, 0.5, 0.5], ["Sn", "1d", 0, 0, 0.5], ["Sn", "2g", 0, 0.5, 0.877]], "relaxed_in": "r²SCAN", "starting_structure": "a calculated one from the Alexandria database"}, "values": {"mean_charges_e": {"La": 1.54, "Ni": -0.6, "In": 0.03, "Sn": -0.23}, "charges_of_unlike_sites_e": {"Ni1": -0.51, "Ni2": -0.51, "Ni3": -0.7, "Sn1": -0.19, "Sn2": -0.25}, "mean_basin_volumes_Å3": {"La": 22.4, "Ni": 16.9, "In": 21.1, "Sn": 23.2}}, "ground_state": {"method": "r²SCAN", "program": "our DFT code", "energy_above_hull_meV_per_atom": 0, "magnetic_order": "none"}, "run_times": {"this_property": ["Our DFT code, r²SCAN single point with Bader charges (10 atoms, 432 k-points): 67 s on 4 vCPUs (AMD EPYC)."]}}